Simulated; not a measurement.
{"formula": "CuFeV4O12", "space_group": "C2", "property": "dielectric response", "method": {"name": "r²SCAN+U (U = 2.5 eV on Fe and 1 eV on V) finite displacements for the vibrations and the Born charges, by forces and Berry phases, and HSE06 perturbation theory for the electronic permittivity, at 0 K, in its magnetic order", "program": "dft", "known_error": "In our tests of this method on magnetic insulators in which HSE06 gave a value, most of them with a U, the electronic permittivity was typically 5% from the measured one (12 crystals, whose mean errors reached 10%), and the static one typically 7% (15, many measured at room temperature, whose mean errors reached 21%)."}, "notes": ["Perturbation theory here doesn't take r²SCAN with spin, so the electronic permittivity is HSE06's, on the same structure.", "The indices and the reflectance, at normal incidence, hold well below the gap and above the vibrations, and the polarisability is by Clausius and Mossotti's relation. A single permittivity is a mean over directions, and the single index and the reflectance follow from the mean electronic permittivity. The principal indices are listed lowest first, and the birefringence is their spread.", "Tensors have x along a and y in the plane of a and b, and a Born tensor is that of the atom at its site's listed position, with a row for each direction of the field. An element's sites are numbered in the structure's order.", "The listed frequencies are harmonic, at Γ and transverse, with each degenerate set given once. Stability away from Γ wasn't calculated.", "The static permittivity is for a cell that keeps its shape, so it leaves out any part from a piezoelectric strain.", "The remaining notes are on the crystal's structure and ground state.", "r²SCAN binds monovalent Cu in oxides too weakly against divalent Cu and the metal, by about 0.1 eV for each Cu atom in our test against measurement. So it makes Cu₂O unstable against CuO and Cu, though the real one is stable.", "In our tests on oxides, the gap in r²SCAN with a U missed measured ones by 0.5 eV on average, and was about as often too wide as too narrow.", "r²SCAN+U can choose the wrong magnetic order, or give one to a crystal that really has none."], "caution": "Some of these results are doubtful; see the notes after them.", "values": {"static_permittivity": 12.0, "electronic_permittivity": 5.37, "ionic_permittivity": 6.67, "refractive_index": 2.32, "principal_refractive_indices": [2.23, 2.336, 2.382], "birefringence": 0.152, "reflectance_below_the_gap": 0.158, "electronic_polarisability_Å3_per_formula_unit": 33.8, "static_permittivity_tensor": [[11.6, 0, 1.0], [0, 11.0, 0], [1.0, 0, 13.6]], "electronic_permittivity_tensor": [[5.51, 0, 0.3], [0, 5.46, 0], [0.3, 0, 5.14]], "born_charges_e": [{"site": "Cu", "mean": 0.72, "tensor": [[0.82, 0, 0.2], [0, 0.35, 0], [0.1, 0, 0.99]]}, {"site": "Fe", "mean": 5.01, "tensor": [[5.74, 0, 0.94], [0, 4.96, 0], [0.72, 0, 4.33]]}, {"site": "V1", "mean": 4.83, "tensor": [[4.17, -1.13, -0.55], [-0.57, 4.79, 0.3], [-0.81, -0.3, 5.52]]}, {"site": "V2", "mean": 4.27, "tensor": [[3.59, 0.41, -0.11], [-0.2, 3.75, 0.13], [-0.14, 0.44, 5.48]]}, {"site": "O1", "mean": -1.9, "tensor": [[-2.51, -0.15, -1.64], [0.05, -0.72, -0.17], [-1.2, 0.05, -2.48]]}, {"site": "O2", "mean": -1.79, "tensor": [[-3.38, -0.79, -0.31], [-0.89, -1.17, 0.08], [-0.22, 0.04, -0.82]]}, {"site": "O3", "mean": -2.49, "tensor": [[-1.28, 0.65, 0.87], [0.68, -1.66, -1.89], [1.09, -2.33, -4.53]]}, {"site": "O4", "mean": -2.36, "tensor": [[-2.06, 2.38, -0.01], [1.68, -4.13, -0.07], [-0.18, 0.61, -0.9]]}, {"site": "O5", "mean": -2.29, "tensor": [[-1.1, -0.83, 1.28], [-0.53, -1.55, 1.53], [1.19, 2.11, -4.22]]}, {"site": "O6", "mean": -1.13, "tensor": [[-0.7, -0.61, -0.1], [-0.05, -1.97, -0.07], [-0.16, -0.41, -0.71]]}], "infrared_active_frequencies_cm-1": [69, 83, 92, 94, 108, 115, 124, 127, 155, 162, 176, 182, 191, 209, 210, 222, 224, 227, 237, 270, 270, 285, 287, 288, 304, 304, 329, 335, 345, 349, 358, 363, 376, 384, 414, 487, 536, 590, 591, 674, 682, 740, 755, 806, 828, 856, 871, 903, 924, 933, 944], "permittivity_that_each_adds": [0.06, 0.05, 0.0, 0.45, 0.12, 0.05, 0.17, 0.06, 0.15, 0.24, 0.32, 0.11, 0.04, 0.06, 0.09, 0.0, 0.01, 0.09, 0.0, 0.39, 0.08, 0.02, 0.18, 0.0, 0.28, 0.1, 0.45, 0.01, 0.03, 0.1, 0.13, 0.15, 0.0, 0.02, 0.07, 0.03, 0.0, 0.0, 0.07, 1.35, 0.0, 0.17, 0.27, 0.24, 0.11, 0.04, 0.21, 0.01, 0.04, 0.01, 0.01], "other_optical_frequencies_cm-1": [], "highest_polar_longitudinal_frequency_cm-1": 982}, "structure": {"cell": {"a": 9.907, "b": 8.884, "c": 5.794, "beta": 110.34}, "sites": [["Cu", "2a", 0, -0.0023, 0], ["Fe", "2b", 0, 0.8227, 0.5], ["V", "4c", 0.2002, 0.4965, 0.4894], ["V", "4c", 0.2062, 0.314, -0.0001], ["O", "4c", 0.1108, 0.8293, 0.8697], ["O", "4c", 0.1191, 0.9877, 0.4141], ["O", "4c", 0.1337, 0.4124, 0.1982], ["O", "4c", 0.141, 0.6744, 0.4713], ["O", "4c", 0.1451, 0.3928, 0.6984], ["O", "4c", 0.1541, 0.1384, 0.9838]], "relaxed_in": "r²SCAN+U (U = 2.5 eV on Fe and 1 eV on V)", "starting_structure": "a calculated one from the Materials Project"}, "ground_state": {"method": "r²SCAN+U", "program": "dft", "energy_above_hull_meV_per_atom": 19, "magnetic_order": "antiferromagnetic", "kind_of_order_is_decided_in_this_method": false}, "notes_on_the_results": {"notes": ["Of the 6.67 that the ions add to the mean permittivity, 1.35 comes from the vibration at 674 cm⁻¹ (kinetic energy 77% O and 23% V). The lowest vibration that adds 0.1 or more is at 94 cm⁻¹ (59% O and 39% Cu), and adds 0.45. The polar vibrations' mean frequency, weighted by what each adds and taken over inverse squares, is 211 cm⁻¹. That leaves out those under 83 cm⁻¹, which together add only 0.06.", "The lowest optical vibration's kinetic energy is 43% Cu, 36% O and 19% V, and the highest one's 74% O and 26% V.", "Where the gap without exact exchange is narrow or closed, as it is here, HSE06's electronic permittivity can be far off.", "For comparison, the crystal was relaxed again and calculated wholly in PBEsol, with a U of 3.5 eV on Fe and 2.4 eV on V. Its volume there is 0.1% smaller. Its gap on the k-mesh is then 0.36 eV. That gives a mean electronic permittivity of 8.97 and a static one of 16.8, with the lowest vibration at 64 cm⁻¹. That relaxation, and any run in PBEsol with phonons or Berry phases, count in this record's times, but not in its values.", "The remaining notes are on the crystal's structure and ground state.", "The magnetic order is undecided, since the lowest states are too close to rank with confidence.", "The gap depends on the order: in r²SCAN+U and on the same k-points, another state, with a net moment of 5.0 μB per formula unit, has a gap that is 0.17 eV narrower."]}, "run_times": {"this_property": ["r²SCAN+U finite-difference Γ-point phonons with their ground state (36 atoms, 84 k-points, spin-polarised): 4.2 h on 16 vCPUs (Intel Xeon).", "r²SCAN+U single point with Berry-phase polarisation, 55 runs (36 atoms, 140 k-points, spin-polarised): 74 s to 6.8 min each on 16 vCPUs, summing to 3.1 h.", "HSE06 single point (36 atoms, 20 k-points, spin-polarised): 18 min on 16 vCPUs (AMD EPYC).", "HSE06 DFPT permittivity and Born charges with their ground state (36 atoms, 20 k-points, further k-points of its own for the field's response, spin-polarised): 25 min on 32 vCPUs (Intel Xeon).", "PBEsol+U single point, 2 runs (36 atoms, 24 k-points, spin-polarised): 39 to 40 s each on 4 vCPUs (Intel Xeon).", "PBEsol+U single point, 2 runs (36 atoms, spin-polarised): 20 s (84 k-points) and 64 s (128 k-points) on 16 vCPUs.", "PBEsol+U search for the lowest filling of the orbitals (36 atoms, 6 k-points, spin-polarised, light settings): 28 s on 4 vCPUs (Intel Xeon).", "PBEsol+U relaxation (36 atoms, 40 k-points, spin-polarised, 6 steps): 89 s on 16 vCPUs (Intel Xeon).", "PBEsol+U single point with band energies, 3 runs (36 atoms, 84 k-points, spin-polarised): from 37 s (bands at 19 k-points) to 4.0 min (bands at 103 k-points) on 16 vCPUs, summing to 5.3 min.", "PBEsol+U DFPT Γ-point phonons, permittivity and Born charges with their ground state (36 atoms, 84 k-points, further k-points of its own for the field's response, spin-polarised): 51 min on 16 vCPUs (Intel Xeon).", "Together these used 150 vCPU-hours."]}}